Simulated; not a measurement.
{"formula": "Y3Zn2Al", "space_group": "P-3m1", "property": "relaxed structure and formation energy", "method": {"name": "r²SCAN", "program": "dft", "known_error": "On alloys and other crystals with few anions or none in our tests, it missed measured formation enthalpies by 0.05 eV per atom and volumes by 1.5% on average. Its competing phases and elements may have used any of our builds. Put on one zero, their energies agreed within 0.13 meV per atom in nine of ten, but about one magnetic run in fifty ended in another state."}, "notes": ["A learned potential took the relaxation's first steps, and DFT finished it. No distortion of lower symmetry was looked for, except any that an order of spins or orbitals brings, so the crystal may be unstable against one.", "The hull is built from a list of measured and predicted phases of these elements, in the same method. Most of those were relaxed by a learned potential and then loosely by DFT, which in a few left the potential's cell as it was.", "In our tests the cohesive energies of 22 transition metals missed by 0.4 eV per atom on average, and a compound carries its elements' errors in proportion.", "The states at the Fermi level are averaged over about 0.1 eV.", "A label such as Y1 counts that element's sites, in the structure's order.", "The formation energy is relative to hcp Y (ferromagnetic in r²SCAN, unlike the real metal; the moments lower that metal by about 40 meV per Y atom), hcp Zn and fcc Al.", "Our list of phases has no other structure of this formula, so none was compared."], "structure": {"cell": {"a": 5.068, "c": 12.407}, "sites": [["Y", "2c", 0, 0, 0.2472], ["Y", "2d", "1/3", "2/3", 0.0803], ["Y", "2d", "1/3", "2/3", 0.5831], ["Zn", "1a", 0, 0, 0], ["Zn", "1b", 0, 0, 0.5], ["Zn", "2d", "1/3", "2/3", 0.8324], ["Al", "2d", "1/3", "2/3", 0.3329]], "relaxed_in": "r²SCAN", "before_relaxation": {"source": "a calculated one from the Alexandria database", "space_group": "P-3m1", "cell": {"a": 5.082, "c": 12.471}, "sites": [["Y", "2c", 0, 0, 0.2481], ["Y", "2d", "1/3", "2/3", 0.0814], ["Y", "2d", "1/3", "2/3", 0.5832], ["Zn", "1a", 0, 0, 0], ["Zn", "1b", 0, 0, 0.5], ["Zn", "2d", "1/3", "2/3", 0.8328], ["Al", "2d", "1/3", "2/3", 0.3334]]}}, "values": {"formation_energy_eV_per_atom": -0.412, "energy_above_hull_meV_per_atom": 5, "cohesive_energy_eV_per_atom": 3.56, "band_gap_eV": 0.0, "states_at_fermi_level_per_eV_per_atom": 0.7, "unenhanced_sommerfeld_coefficient_mJ_per_K2_per_mol_of_atoms": 1.66, "density_g_per_cm3": 5.11, "volume_Å3_per_atom": 22.99, "magnetic_order": "none", "dimensions_of_bonding": 3, "is_polar": false, "nearest_neighbours_Å": {"Y–Zn": 3.07, "Y–Al": 3.1}, "neighbours": {"Y1": "5 Zn (1 at 3.07, 3 at 3.09 and 1 at 3.14 Å), 3 Al at 3.11 Å and 6 Y (3 at 3.58 and 3 at 3.60 Å)", "Y2": "7 Zn (1 at 3.08, 3 at 3.09 and 3 at 3.12 Å), 1 Al at 3.13 Å and 6 Y (3 at 3.54 and 3 at 3.58 Å)", "Y3": "4 Zn (1 at 3.09 and 3 at 3.10 Å), 4 Al (1 at 3.10 and 3 at 3.11 Å) and 6 Y (3 at 3.58 and 3 at 3.60 Å)", "Zn1 and Zn3": "8 Y at 3.07 to 3.12 Å", "Zn2": "8 Y (6 at 3.10 and 2 at 3.14 Å)", "Al": "8 Y (1 at 3.10, 6 at 3.11 and 1 at 3.13 Å)"}, "shortest_distances_of_other_pairs_Å": {"Zn–Al": 3.57, "Zn–Zn": 3.59}, "lowest_mixture_of_other_formulas": [{"formula": "YZn", "space_group": "Pm-3m", "share_of_atoms": 0.667, "formation_energy_eV_per_atom": -0.386}, {"formula": "YAl", "space_group": "Pbcm", "share_of_atoms": 0.333, "formation_energy_eV_per_atom": -0.479, "structure_is_by_analogy": true}], "energy_above_that_mixture_meV_per_atom": 5}, "notes_on_the_results": {"notes": ["The relaxed crystal is itself among the listed phases, one from Alexandria.", "No lower state came from starting with parallel or opposed spins."]}, "run_times": {"relaxation_and_ground_state": ["The learned potential PET-MAD, first guess at the structure, which DFT may not use (12 atoms): 10 s on 4 vCPUs (Intel Xeon).", "r²SCAN single point, 3 runs (12 atoms): from 10 s (243 k-points, light settings) to 16 s (400 k-points) on 4 vCPUs (AMD EPYC), summing to 42 s.", "r²SCAN single point, 9 runs (12 atoms, 243 k-points, spin-polarised, light settings): 9 to 13 s each on 16 vCPUs (AMD EPYC), summing to 92 s.", "r²SCAN relaxation (12 atoms, 144 k-points, 4 steps): 8 s on 16 vCPUs (AMD EPYC).", "r²SCAN single point with band energies (12 atoms, 243 k-points, bands at 110 k-points): 10 s on 16 vCPUs (AMD EPYC).", "Together these used 33 vCPU-minutes."]}}